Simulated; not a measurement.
{"film": "amorphous In–Ga oxide (In:Ga = 1:1)", "defect": "an oxygen vacancy", "method": "Plane-wave PAW DFT in VASP 6.6.1, with the potentials In_d, Ga_d_GW, Zn, O and H, at 450 eV, in a periodic amorphous cell of about 72 metal atoms, made self-consistent at the one k-point (¼, ¼, ¼). Each run begins with a rough one in PBEsol, which in a charged cell gives a BRMIX warning, as it starts from neutral atoms. Every run is a single point at a structure that r²SCAN relaxed in our DFT code, in a cell that a learned potential had quenched. A defect's structure is a minimum from a search about one site. It needn't be the lowest there, nor its charge the stable one. The cell has one defect for about 100 O, and a uniform background cancels any charge. Its O are matched to the perfect film's by the least movement, which also names any vacant site, and a distance from the defect is from the nearest of that site and its H. r²SCAN and LAK are meta-GGAs, and HSE06 is a screened hybrid. A quadrupole coupling, as NMR sees it, is C_Q = eQV_zz/h, where V_zz is the largest principal value in size of the electric field gradient at the nucleus, with the atoms at rest and no spin. η is that tensor's asymmetry, from 0 to 1, and near 1 the sign of C_Q means little. Q is 2.85783 for ²H, −25.58 for ¹⁷O, 772 for ¹¹⁵In, 107 for ⁷¹Ga and 122 for ⁶⁷Zn, in mb (Pyykkö, Mol. Phys. 116, 1328, 2018), the last good to 8%. The cores are frozen, so their polarisation is left out. The atoms described are any H, any hydroxyl's O, the nearest metal to any H on metal and, where electrons are trapped, the nearby metal or pair of metals whose spheres gain most s electrons in r²SCAN. Beside an H, those must also match the metals that hold the electrons in our DFT code. If that leaves no O or no metal, the most changed one is added, which is that within 4 Å whose 1s level the defect moves most, up or down. In, Ga and Zn count as bonded to O within 2.65, 2.35 and 2.5 Å, and to H within 2.45, 2.2 and 2.25, and H to O within 1.3.", "film's_making": "The film is modelled by 8 cubic, periodic and stoichiometric cells of 180 atoms, with no surface and no hydrogen of their own. A learned potential cooled each from a melt, at 10 K/ps from 1,900 to 700 K, at no pressure. r²SCAN relaxed the cells to zero pressure, though a cube keeps a shear stress of about 1 GPa, and aged them: it put a vacancy (neutral, and +2) or a proton at each O, or a hydride beside each metal atom, relaxed, undid that and relaxed again, and kept any form that was over 0.04 eV lower with no O–O or metal–metal bond. A wider search can still find lower ones. A sputtered or ALD film isn't made so, and its structure may differ.", "known_errors": "Against PySCF's r²SCAN with all electrons in 11 small molecules, the gradients at In, Ga and Zn were on average 10 to 12% too small with the usual potentials, and 2 to 4% with semicore ones, which free the next s and p shells. With either they were about 4% too small at O, and 3% too large at H. In four cells of amorphous InGaZnO₄, semicore potentials raised In's by 10%, Ga's by 9% and Zn's by 4%. No value here is corrected for that. In five defects' cells with the usual potentials, a cutoff of 600 eV or four k-points moved an element's in r²SCAN by under 1% on average. No larger cell was tried, and no second code has repeated a film.", "lab_check": "Against seven measured couplings of Zn, Ga and O in crystalline oxides and hydroxides, r²SCAN's median miss was 20%, which misses our bar of 15%, LAK's 20% and HSE06's 18%. r²SCAN's were 20 to 26% too small at three Ga, 43% at the one Zn, and up to 17% too large at three O. With semicore potentials, which we tried afterwards, its median miss was 18%. We found none at In or H, or in a film.", "series": "Quadrupole couplings: oxygen vacancies in amorphous In–Ga oxide (In:Ga = 1:1)", "cell": {"name": "cell 8, site 135", "atoms_with_no_defect": "In36 Ga36 O108", "side_Å": 13.16, "film's_density_g/cm³": 6.02}, "charge": "+2", "metals_about_the_vacant_site_in_the_perfect_film": "InGa2", "atoms_within_4_Å_of_the_defect_or_described_below,_by_their_numbers_in_this_cell,_xyz_in_Å": "the vacant site: 0.00 0.00 0.00; O 81: -0.75 -0.73 1.09; Ga 50: 0.66 0.27 1.70; In 11: -1.71 -0.43 -0.78; O 145: 2.01 0.12 0.41; O 167: -0.58 -1.45 -2.23; O 118: -0.28 1.81 2.22; O 143: -2.63 1.18 0.15; Ga 63: 2.58 -1.12 -0.83; Ga 60: -0.97 -2.62 1.56; O 85: 0.88 -2.79 1.53; O 120: -2.42 -2.37 -0.10; O 124: 2.53 0.02 -2.28; O 127: 1.78 -2.68 -1.33; O 166: -1.21 1.41 -3.06; O 157: 1.68 -0.15 3.19; In 13: -2.38 1.91 2.11; O 99: 0.32 3.80 0.21; In 15: 3.50 1.66 0.45; Ga 59: 0.70 3.35 1.96; O 100: -3.26 -0.23 -2.26; Ga 37: 0.55 -2.89 -2.68", "nuclei": [{"nucleus": "¹⁷O of atom 157", "is": "the most changed O within 4 Å", "neighbours_(and_how_many_O_each_metal_has)": "Ga at 1.84 Å (4 O), Ga at 1.86 Å (4 O), In at 2.16 Å (5 O)", "from_the_defect_Å": 3.61, "in_the_perfect_film": "Ga at 1.89 Å (5 O), Ga at 1.89 Å (5 O), In at 2.17 Å (6 O)", "moved_from_there_Å": 0.47, "in_the_perfect_film_in_r²SCAN": {"C_Q_MHz": -4.31, "η": 0.92}, "C_Q_MHz": {"r²SCAN": 5.15, "LAK": 4.77, "HSE06": 5.38}, "η": {"r²SCAN": 0.88, "LAK": 0.94, "HSE06": 0.84}}, {"nucleus": "¹¹⁵In of atom 11", "is": "the most changed metal within 4 Å", "neighbours": "O at 2.08, 2.10, 2.12, 2.16 and 2.17 Å; nearest metal Ga at 3.26 Å", "from_the_defect_Å": 1.92, "in_the_perfect_film": "O at 2.05, 2.09, 2.11, 2.15 and 2.16 Å; nearest metal Ga at 3.17 Å", "moved_from_there_Å": 0.21, "in_the_perfect_film_in_r²SCAN": {"C_Q_MHz": 267, "η": 0.23}, "C_Q_MHz": {"r²SCAN": 322, "LAK": 317, "HSE06": 340}, "η": {"r²SCAN": 0.34, "LAK": 0.35, "HSE06": 0.34}}], "other_atoms_within_4_Å": {"columns": "the atom (and its neighbours), its distance from the defect in Å, C_Q in MHz in the perfect film in r²SCAN, the same here in r²SCAN, LAK and HSE06, and η here in r²SCAN", "rows": ["O 81 (InGa2, was Ga3) 1.51 5.30 5.24 4.90 5.43 0.43", "Ga 50 (4 O, was 5 O) 1.84 -20.2 21.6 21.5 22.1 0.39", "O 145 (InGa2) 2.06 3.46 6.18 5.76 6.41 0.64", "O 167 (In2Ga) 2.72 4.54 5.47 5.09 5.71 0.56", "O 118 (InGa2) 2.88 5.75 5.57 5.12 5.79 0.20", "O 143 (In2Ga) 2.89 5.48 5.42 4.99 5.68 0.31", "Ga 63 (4 O) 2.93 -17.5 -13.3 -13.4 -14.0 0.48", "Ga 60 (5 O, was 4 O) 3.20 30.9 14.8 14.8 15.1 0.31", "O 85 (In2Ga) 3.30 4.49 5.79 5.38 6.05 0.29", "O 120 (In2Ga2, was In2Ga) 3.39 3.75 2.57 2.61 2.49 0.49", "O 124 (In2Ga) 3.40 3.62 4.85 4.47 5.12 0.44", "O 127 (InGa2, was In2Ga2) 3.49 -3.43 5.83 5.45 6.02 0.76", "O 166 (InGa2) 3.58 4.05 4.22 3.90 4.43 0.45", "In 13 (5 O) 3.71 172 161 158 168 0.44", "O 99 (InGa2) 3.82 5.81 5.11 4.71 5.35 0.15", "In 15 (6 O, was 5 O) 3.91 317 -197 -197 -208 0.55", "Ga 59 (4 O) 3.95 -14.2 -11.6 -11.6 -12.1 0.30", "O 100 (In2Ga) 3.97 4.15 4.57 4.28 4.73 0.48", "Ga 37 (5 O) 3.98 -15.0 -22.1 -22.3 -22.9 0.07"]}, "run_times": ["r²SCAN ground state, with core levels and field gradients, in VASP, 2 runs (179 to 180 atoms): 702 to 865 s each on 16 vCPUs (AMD EPYC).", "LAK ground state, with core levels and field gradients, in VASP (179 atoms): 922 s on 16 vCPUs (Intel Xeon).", "HSE06 ground state, with core levels and field gradients, in VASP (179 atoms): 2,155 s on 16 vCPUs (Intel Xeon)."]}